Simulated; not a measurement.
{"formula": "Al2Ge2O7", "space_group": "P2_1/c", "property": "electric field gradients and quadrupole couplings", "method": {"name": "r²SCAN", "program": "dft", "known_error": "In our tests on 74 crystals, 83 quadrupole couplings of various elements lay typically 10% from the measured ones, and within 25% four times in five, though small ones can be far off."}, "notes": ["The gradients are for atoms at rest. Vzz is the tensor's principal value of largest size. A coupling is the size of eQVzz/h, for the isotope's tabulated quadrupole moment Q (Stone, IAEA, INDC(NDS)-0833, 2021). A site's number counts its element's sites in the structure's order.", "The remaining notes are on the crystal's structure and ground state.", "The gap in r²SCAN is typically 20 to 30% too narrow, by our tests."], "caution": "Some of these results are doubtful; see the notes after them.", "values": {"sites": {"Al": {"Vzz_1e21_V_per_m2": -1.62, "asymmetry": 0.71, "Vzz_axis": "at 12° to its shortest bond (to O)", "isotope": "27Al", "quadrupole_coupling_size_MHz": 5.75, "highest_NQR_line_MHz": 1.6}, "Ge": {"Vzz_1e21_V_per_m2": -8.18, "asymmetry": 0.75, "isotope": "73Ge", "quadrupole_coupling_size_MHz": 38.8, "highest_NQR_line_MHz": 6.15}, "O1": {"Vzz_1e21_V_per_m2": 15.1, "asymmetry": 0.15, "isotope": "17O", "quadrupole_coupling_size_MHz": 9.34, "highest_NQR_line_MHz": 2.79}, "O2": {"Vzz_1e21_V_per_m2": 8.56, "asymmetry": 0.8, "isotope": "17O", "quadrupole_coupling_size_MHz": 5.3, "highest_NQR_line_MHz": 1.45}, "O3": {"Vzz_1e21_V_per_m2": 10.7, "asymmetry": 0.21, "isotope": "17O", "quadrupole_coupling_size_MHz": 6.64, "highest_NQR_line_MHz": 1.97}, "O4": {"Vzz_1e21_V_per_m2": 7.99, "asymmetry": 0.94, "isotope": "17O", "quadrupole_coupling_size_MHz": 4.95, "highest_NQR_line_MHz": 1.32}}}, "structure": {"cell": {"a": 4.972, "b": 9.604, "c": 5.405, "beta": 104.47}, "sites": [["Al", "4e", 0.335, 0.1912, 0.6622], ["Ge", "4e", 0.1613, 0.6017, 0.3199], ["O", "2a", 0, 0, 0], ["O", "4e", 0.1016, 0.2194, 0.3303], ["O", "4e", 0.3067, 0.0092, 0.6436], ["O", "4e", 0.4306, 0.7113, 0.4969]], "relaxed_in": "r²SCAN", "starting_structure": "a calculated one from the Alexandria database"}, "ground_state": {"method": "r²SCAN", "program": "dft", "energy_above_hull_meV_per_atom": 73, "magnetic_order": "none"}, "notes_on_the_results": {"notes": ["By Löwdin's projections, Al's p orbital along the axis of Vzz holds 0.39 electrons, and the two across it 0.39 each on average. These counts move charge from anions to cations, so they compare only between sites with like neighbours, and to about 0.03 electron. In our tests an imbalance of under 0.2 electron followed the gradient poorly.", "Where the asymmetry is near 1, Vzz's sign and axis say little.", "The remaining notes are on the crystal's structure and ground state.", "Another structure of this formula, a measured one (COD 1001676) in space group C2/c, lies 45 meV per atom below the crystal."]}, "run_times": {"this_property": ["r²SCAN single point with electric field gradients (22 atoms, 168 k-points): 7 s on 16 vCPUs (AMD EPYC).", "r²SCAN single point (22 atoms, 168 k-points): 10 s on 16 vCPUs (AMD EPYC).", "Together these used 4.5 vCPU-minutes."]}}